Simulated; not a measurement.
{"formula": "BaO", "space_group": "Fm-3m", "property": "point defect", "of": {"defect": "interstitial O"}, "method": {"name": "HSE06 supercell at one k-point, with the atoms held where r²SCAN left them after a search in PBEsol, and corrected for its size", "program": "VASP 6.6.1, with our DFT code for the band gap and the permittivities, and pydefect 0.10.1 for the correction", "known_error": "This sort of defect wasn't checked systematically, but donors' levels deeper than 0.1 eV were 0.3 eV from measured ones on average, and anion vacancies' 0.5 eV."}, "notes": ["Charges from 0 to −2 were calculated, in a supercell of 54 atoms whose images lie 11.8 Å apart. There, at one mean-value k-point, away from Γ, VASP relaxed seven defect structures with PBEsol, and then, with r²SCAN, the best at each charge that the defect held. A relaxation stops, often at its first step in the second functional, once it is predicted to gain under 4 meV more in the first or 8 meV in the second, and that gain is counted. One that runs out of steps may have up to 50 meV left. The size correction (after Kumagai and Oba) uses a static permittivity of 59.", "Only the nearest neighbours are listed, so longer bonds may be left out.", "The remaining notes are on the crystal's structure and ground state.", "The gap in r²SCAN is typically 20 to 30% too narrow, by our tests."], "caution": "Some of these results are doubtful; see the notes after them.", "structure": {"cell": {"a": 5.544}, "sites": [["Ba", "4a", 0, 0, 0], ["O", "4b", 0.5, 0.5, 0.5]], "relaxed_in": "r²SCAN", "starting_structure": "a measured one from the Crystallography Open Database"}, "values": {"host_band_gap_eV": 3.32, "stable_charges": [0, -2], "further_charges_may_be_stable": true, "transition_levels": [{"charges": "0/-2", "above_valence_band_eV": 2.25, "below_conduction_band_eV": 1.08}]}, "ground_state": {"method": "r²SCAN", "program": "our DFT code", "energy_above_hull_meV_per_atom": 0, "magnetic_order": "none"}, "notes_on_the_results": {"notes": ["VASP then ran HSE06 on three of the defect's structures and on the perfect cell, with the atoms held. Those are the states that were stable in r²SCAN or might become so, and the hybrid hasn't tested any other charge. The valence-band top is the perfect cell's highest level, moved by r²SCAN's step from its k-point to the true top, and the gap of 3.3 eV is HSE06's by our DFT code.", "As the Fermi level rises through the gap, the defect's charge goes from 0 to −2. (0/−2) lies 2.25 eV above the valence-band top and 1.08 eV below the conduction-band bottom. It takes more than one electron at once (negative U), and there the charge −1 lies 0.67 eV higher. No positive state was found to be stable in the gap.", "Counting from the valence-band top, the study from r²SCAN's energies, in the same gap, has (0/−2) at 2.20 eV.", "At a charge of −2, it has 4 Ba at 2.40 Å and 4 O at 2.84 Å. At a charge of 0, it has 1 O at 1.46 Å, and one O atom has moved 0.7 Å away from it.", "At a charge of 0, HSE06 leaves a force of 1.1 eV/Å, net of any in the perfect cell, on an atom, so that state might gain up to some tenths of an eV by relaxing.", "No run was made at a positive charge, since the search stops where PBEsol shows no level of the defect's own for more holes, so such a state isn't ruled out.", "HSE06 often makes so wide a gap too narrow, by a few tenths of an eV or, in the widest, by over 2 eV, so levels may lie further from one edge or both than is given, and one just inside the true gap may be missed."]}, "run_times": {"this_property": ["Our DFT code, r²SCAN single point (2 atoms, 6×6×6 k-mesh): 3 s on 4 vCPUs (Intel Xeon).", "Our DFT code, HSE06 single point (2 atoms, 6×6×6 k-mesh): 3 s on 16 vCPUs (AMD EPYC).", "Our DFT code, r²SCAN single point with band energies (2 atoms, 432 k-points, bands at 4 k-points): 3 s on 4 vCPUs (Intel Xeon).", "Our DFT code, r²SCAN DFPT Γ-point phonons, permittivity and Born charges with their ground state (2 atoms, 7×7×7 k-mesh, further k-points of its own for the field's response): 7 s on 4 vCPUs (Intel Xeon).", "pydefect, finite-size charge corrections, 7 runs: 1 to 3 s each on 4 vCPUs (AMD EPYC), summing to 14 s.", "Its runs, timed or not, include those on the perfect crystal, and the semilocal search for the defect's structures."]}}